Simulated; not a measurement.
{"film": "amorphous InGaZnO₄ (cooled at 3 K/ps)", "defect": "two H in an oxygen vacancy", "method": "Plane-wave PAW DFT in VASP 6.6.1, with the potentials In_d, Ga_d_GW, Zn, O and H, at 450 eV, in a periodic amorphous cell of about 72 metal atoms, made self-consistent at the one k-point (¼, ¼, ¼). Each run begins with a rough one in PBEsol, which in a charged cell gives a BRMIX warning, as it starts from neutral atoms. Every run is a single point at a structure that r²SCAN relaxed in our DFT code, in a cell that a learned potential had quenched. A defect's structure is a minimum from a search about one site. It needn't be the lowest there, nor its charge the stable one. The cell has one defect for about 100 O, and a uniform background cancels any charge. Its O are matched to the perfect film's by the least movement, which also names any vacant site, and a distance from the defect is from the nearest of that site and its H. r²SCAN and LAK are meta-GGAs, and HSE06 is a screened hybrid. A shift is a core electron's binding energy, as XPS sees it, less its element's mean in the perfect cell. An initial-state shift has no hole, and is that of the depth of r²SCAN's 1s level, for the metals too. A shift with the hole comes from the cost in total energy of taking an electron from one atom's O 1s, In 3d, Ga 2p or Zn 2p shell and out of the cell, while the valence electrons relax, without spin, and the atoms and the other core electrons are held. That cost less the 1s level's depth is set against its mean over eight O, or two atoms of that metal, drawn at random from the perfect cell, and the difference is added to the initial-state shift. A defect's cell is aligned with the perfect one on the levels of the half of the atoms that lie furthest from the defect. The atoms described are any hydroxyl's O, the nearest metal to any H on metal and, where electrons are trapped, the nearby metal or pair of metals whose spheres gain most s electrons in r²SCAN. Beside an H, those must also match the metals that hold the electrons in our DFT code. If that leaves no O or no metal, the most changed one is added, which is that within 4 Å whose 1s level the defect moves most, up or down. In, Ga and Zn count as bonded to O within 2.65, 2.35 and 2.5 Å, and to H within 2.45, 2.2 and 2.25, and H to O within 1.3.", "film's_making": "The film is modelled by 8 cubic, periodic and stoichiometric cells of 168 atoms, with no surface and no hydrogen of their own. A learned potential cooled each from a melt, at 3 K/ps from 1,900 to 700 K, at no pressure. r²SCAN relaxed the cells to zero pressure, though a cube keeps a shear stress of about 1 GPa, and aged them: it put a vacancy (neutral, and +2) or a proton at each O, or a hydride beside each metal atom, relaxed, undid that and relaxed again, and kept any form that was over 0.04 eV lower with no O–O or metal–metal bond. A wider search can still find lower ones. A sputtered or ALD film isn't made so, and its structure may differ.", "known_errors": "An initial-state shift can have the wrong sign beside a defect: in our first 450 or so defects, r²SCAN's hole added 0.4 to 1.0 eV at a hydroxyl, and took 0.3 to 1.0 eV from a metal with trapped electrons, 0.2 ± 0.1 from a hydride's metal and 0.1 ± 0.2 from an O beside a vacancy. Beside a charged defect that was alone, with no free carriers, the shifts would be roughly 0.2 eV higher for each positive charge and lower for each negative one, which can be 100% of them, and that isn't added. The few drawn atoms leave the zero of the shifts with a hole unsure by about 0.04 eV, or 8% of a shift of 0.5 eV. In five defects' cells, a cutoff of 600 eV or four k-points moved r²SCAN's shifts by at most 0.01 eV, or 2% of their mean size. Between gases, such shifts were within about 5% of those of PySCF with all electrons, though each metal had only two or three gases. No larger cell was tried, and no second code has repeated a film.", "lab_check": "Against hydroxyls' measured O 1s shifts in eight crystalline hydroxides and oxyhydroxides, r²SCAN's were 14% (0.16 eV) off on average, mostly too small, which passes our bar of 25%. LAK's and HSE06's were 12% off. In amorphous InGaZnO₄, ZnGa₂O₄ and ZnAl₂O₄, seven separations of O 1s from a metal's line, less the same in that metal's own oxide, were 92% (0.23 eV) off in r²SCAN, which misses that bar, though the sources themselves scatter by 0.1 to 0.3 eV. The shifts of metal–metal bonds in GaSe and InSe had the right sign and were 33% too small, but are too few for a test. No shift at a vacancy or a hydride was checked.", "series": "XPS shifts: pairs of H in oxygen vacancies in amorphous InGaZnO₄ (cooled at 3 K/ps)", "cell": {"name": "cell 4, site 88", "atoms_with_no_defect": "In24 Ga24 Zn24 O96", "side_Å": 12.76, "film's_density_g/cm³": 5.88}, "charge": "+2", "hydrogen_is": "one H on metal and a hydroxyl", "metals_about_the_vacant_site_in_the_perfect_film": "In2Ga", "atoms_within_4_Å_of_the_defect_or_described_below,_by_their_numbers_in_this_cell,_xyz_in_Å": "the vacant site: -0.16 -0.26 -0.01; H 167: 0.00 0.00 0.00; H 168: 0.33 -3.87 -1.32; O 132: 0.25 -3.89 -0.35; Ga 47: 0.14 1.33 1.01; In 2: -0.16 -0.04 -2.04; In 20: 1.19 -2.05 0.39; O 120: 0.24 -3.39 -3.55; O 84: -1.51 1.93 0.59; O 122: 1.46 -1.39 -1.63; In 23: -1.85 -4.44 -0.02; O 105: -2.08 -4.53 -2.14; O 103: 2.25 -0.57 1.42; Zn 56: 1.42 -5.13 0.92; O 118: 1.50 1.36 -2.03; O 133: -0.02 -2.10 2.21; Zn 48: 0.40 -5.23 -3.95; O 129: 0.22 1.08 2.82; O 96: 1.47 2.63 0.68; O 99: -2.50 -2.39 0.17; O 152: -1.75 -1.39 -2.58; O 135: -3.37 0.26 -0.50; O 148: 2.67 -3.58 0.98; Ga 33: -3.03 -1.36 -1.29; In 1: -1.81 -3.26 -3.84; O 83: 3.60 -4.84 -1.78; O 110: -0.59 6.02 -3.08; O 128: -1.56 1.46 -2.77; In 0: 1.64 -1.93 -3.95; Zn 62: -2.59 -1.79 2.10; O 101: -1.58 6.17 0.00; Zn 71: 3.80 -3.34 -0.66; In 4: 1.29 -0.77 3.31; In 19: 3.21 0.09 -1.83; In 11: -2.92 2.24 -1.19; Ga 34: 1.42 3.18 -1.71; O 123: 1.80 5.83 0.58; Ga 26: -1.18 5.29 -1.54; O 127: 0.19 -5.06 2.42; Ga 43: 3.36 -4.95 -3.62; O 142: 2.04 -6.09 -4.13", "atoms": [{"line": "O 1s of atom 132", "is": "a hydroxyl's O", "neighbours_(and_how_many_O_each_metal_has)": "Zn at 2.13 Å (4 O), In at 2.20 Å (6 O), In at 2.20 Å (5 O); H at 0.980 Å", "from_the_defect_Å": 0.98, "in_the_perfect_film": "Zn at 1.96 Å (4 O), In at 2.02 Å (5 O), In at 2.07 Å (6 O)", "moved_from_there_Å": 0.17, "initial-state_shift_in_r²SCAN_eV": 1.38, "of_which_the_change_from_the_perfect_film_eV": 1.84, "shift_with_the_hole_eV": {"r²SCAN": 1.94, "LAK": 2.06, "HSE06": 1.97}}, {"line": "Ga 2p of atom 47", "is": "the nearest metal to an H on metal", "neighbours": "O at 1.81, 1.83 and 1.89 Å; H at 1.67 Å; nearest metal Zn at 3.01 Å", "from_the_defect_Å": 1.67, "in_the_perfect_film": "O at 1.82, 1.84, 1.84 and 1.93 Å; nearest metal Zn at 3.05 Å", "moved_from_there_Å": 0.1, "initial-state_shift_in_r²SCAN_eV": 0.39, "of_which_the_change_from_the_perfect_film_eV": 0.43, "shift_with_the_hole_eV": {"r²SCAN": 0.21, "LAK": 0.19, "HSE06": 0.22}}], "other_atoms_within_4_Å": {"columns": "the atom (and its neighbours), its distance from the defect in Å, its initial-state shift in r²SCAN, and the change in that from the perfect film, in eV", "rows": ["In 2 (5 O and 1 H, was 6 O) 2.04 0.48 0.35", "In 20 (5 O and 1 H, was 6 O) 2.27 0.68 0.70", "O 120 (In2Zn) 2.28 -0.38 0.27", "O 84 (InGa2) 2.52 -0.41 0.04", "O 122 (In4, was In4Zn) 2.56 0.19 0.12", "In 23 (6 O, was 5 O) 2.60 0.13 0.37", "O 105 (In3) 2.63 -0.78 -0.06", "O 103 (In3) 2.72 -0.17 0.29", "Zn 56 (4 O) 2.80 0.10 0.57", "O 118 (In2GaZn) 2.87 0.39 0.03", "O 133 (In2Ga, was In2GaZn) 2.88 0.37 0.19", "Zn 48 (4 O) 2.96 -0.31 0.06", "O 129 (In2GaZn) 3.03 0.12 0.06", "O 96 (Ga2Zn, was Ga3Zn) 3.09 0.49 -0.07", "O 99 (In2GaZn) 3.16 0.02 0.05", "O 152 (In3Ga) 3.23 0.27 0.06", "O 135 (InGa2) 3.28 0.13 0.00", "O 148 (InGaZn2) 3.30 0.88 0.71", "Ga 33 (4 O) 3.33 -0.02 -0.08", "In 1 (6 O) 3.36 -0.36 0.13", "O 83 (GaZn2) 3.44 -0.31 -0.05", "O 110 (Ga2Zn) 3.49 -0.14 0.05", "O 128 (In3Zn) 3.50 0.30 0.14", "In 0 (6 O) 3.52 -0.34 0.10", "Zn 62 (4 O, was 5 O) 3.56 0.60 0.21", "O 101 (In2Ga) 3.57 0.17 0.11", "Zn 71 (4 O) 3.58 0.38 0.18", "In 4 (6 O) 3.63 -0.07 0.06", "In 19 (6 O) 3.70 -0.09 -0.10", "In 11 (6 O) 3.87 0.21 -0.04", "Ga 34 (4 O, was 5 O) 3.88 0.29 -0.03", "O 123 (GaZn2) 3.89 -0.04 0.08", "Ga 26 (4 O) 3.91 -0.02 0.05", "O 127 (GaZn2) 3.93 -0.14 0.28", "Ga 43 (4 O) 3.95 -0.71 -0.05", "O 142 (GaZn2) 3.97 -0.30 -0.02"]}, "initial-state_shifts_in_r²SCAN_of_the_cell's_94_O_other_than_a_hydroxyl's": {"mean_change_from_the_perfect_film_of_the_20_within_4_Å_eV": 0.11, "greatest_eV": {"here": 0.93, "at_the_same_sites_in_the_perfect_film": 0.93}, "number_over_+0.8_eV": {"here": 3, "at_the_same_sites_in_the_perfect_film": 2}}, "rough_addition_to_the_shifts_beside_the_defect_if_it_were_alone,_with_no_background_or_free_carriers,_as_a_point_charge_in_the_film's_calculated_static_permittivity_eV": 0.41, "mean_seconds_for_one_hole_on_16_vCPUs,_with_the_last_two_starting_from_r²SCAN's_orbitals": {"the start in PBEsol": 270, "r²SCAN": 460, "LAK": 510, "HSE06": 2742}, "run_times": ["r²SCAN ground state, with core levels and field gradients, in VASP, 2 runs (168 to 169 atoms): 926 to 979 s each on 16 vCPUs (AMD EPYC, Intel Xeon).", "single points with a core hole in r²SCAN, then LAK, then HSE06, in VASP, 2 runs (169 atoms): 3,656 to 4,313 s each on 16 vCPUs (AMD EPYC, Intel Xeon).", "LAK ground state, with core levels and field gradients, in VASP (169 atoms): 552 s on 16 vCPUs (Intel Xeon).", "HSE06 ground state, with core levels and field gradients, in VASP (169 atoms): 4,675 s on 16 vCPUs (Intel Xeon)."]}